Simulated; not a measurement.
{"formula": "GeS", "space_group": "Pnma", "property": "point defect", "of": {"defect": "O on S's site"}, "method": {"name": "r²SCAN+rVV10 supercell at one k-point, searched from several starting structures in PBEsol, corrected for its size, and set against HSE06's band edges", "program": "VASP 6.6.1, with our DFT code for the band edges and the permittivity, and pydefect 0.10.1 for the correction", "known_error": "This sort of defect wasn't checked systematically, but donors' levels deeper than 0.1 eV were 0.4 eV from measured ones on average, and anion vacancies' 0.6 eV; formation energies were 0.5 eV off for Schottky and Frenkel pairs, nearly all in halides, and a like calculation of neutral oxygen vacancies was 0.8 eV off."}, "notes": ["Charges from +2 to −2 were calculated, in a supercell of 48 atoms whose images lie 9.6 Å apart. There, at one mean-value k-point, away from Γ, VASP relaxed 16 defect structures with PBEsol, and then, with r²SCAN+rVV10, the best at each charge that the defect held. A relaxation stops, often at its first step in the second functional, once it is predicted to gain under 4 meV more in the first or 8 meV in the second, and that gain is counted. One that runs out of steps may have up to 50 meV left. The size correction (after Kumagai and Oba) uses a static permittivity of 16 to 20 by axis.", "O₂ is taken as no richer than at 1000 K and 1 bar, and all else is at 0 K.", "The remaining notes are on the crystal's structure and ground state.", "The gap in r²SCAN+rVV10 is typically 20 to 30% too narrow, by our tests."], "caution": "Some of these results are doubtful; see the notes after them.", "values": {"host_band_gap_eV": 1.69, "stable_charges": [0, -2], "transition_levels": [{"charges": "0/-2", "above_valence_band_eV": 1.6, "below_conduction_band_eV": 0.09}], "formation_energy_with_fermi_level_at_valence_band_top_eV": {"0": 0.85, "-1": 2.74, "-2": 4.05}, "formation_energy_with_fermi_level_in_mid_gap_eV": 0.85, "growth_for_these_energies": {"favours_the_defect": "most", "chemical_potentials_from_elements_at_0_K_eV": {"O": -2.85, "S": -0.6}, "in_equilibrium_with": ["the phases into which the crystal would decompose, in its place", "elemental Ge", "solid GeO₂ from the Materials Project"]}, "capture_of_a_carrier": {"charge_before": -2, "captures": "hole", "zero_phonon_line_eV": 1.3, "relaxation_energy_eV": 0.57, "mean_phonon_energy_meV": 15, "huang_rhys_factor": 37.3, "classical_barrier_to_nonradiative_capture_eV": 0.24, "emission_peak_if_radiative_eV": 0.74, "emission_width_at_300_K_eV": 0.41}}, "structure": {"cell": {"a": 10.573, "b": 3.605, "c": 4.424}, "sites": [["Ge", "4c", 0.1244, 0.25, 0.1302], ["S", "4c", 0.3476, 0.25, 0.9902]], "relaxed_in": "r²SCAN+rVV10", "starting_structure": "a measured one from the Crystallography Open Database"}, "ground_state": {"method": "r²SCAN+rVV10", "program": "our DFT code", "energy_above_hull_meV_per_atom": 20, "magnetic_order": "none"}, "notes_on_the_results": {"notes": ["Aligned by the mean electrostatic potential, HSE06's valence-band top lies 0.20 eV below r²SCAN+rVV10's, and its conduction-band bottom 0.21 eV above r²SCAN+rVV10's, whose gap is 1.28 eV with the supercell's settings. Unless it is said below, a deep level stays put while those edges move, so its depth changes by that edge's shift.", "The level (0/−2) takes more than one electron at once (negative U), and there the charge −1 lies 0.29 eV higher.", "At a charge of 0, it has 3 Ge at 1.98 to 2.02 Å, where S had 3 Ge at 2.43 Å, and lies 0.5 Å off the site. At a charge of −2, it has 2 Ge at 1.85 Å, where S had 3 Ge at 2.43 Å, and lies 0.7 Å off the site.", "These energies put the crystal 20 meV per atom above its competing phases of other formulas, which is within the functional's error, so it is taken as level with them, which narrows the chemical potentials' range or fixes them.", "At a charge of −2 the defect can capture a hole from the valence-band top, which frees 1.30 eV. The atoms then move, by 8.4 amu^½ Å in mass-weighted distance, and give 0.57 eV to phonons, so the emission peaks at 0.74 eV. Of that relaxation, 0.08 eV is the correction for the cell's size, mostly for the ions' polarisation beyond it. The motion and its forces are only those within the cell. By the forces that set off that motion, the phonons' mean energy is 15 meV, and so the Huang–Rhys factor is 37. That makes the band 0.22 eV wide at half its height in the cold, and 0.41 eV at 300 K. The two states' parabolas cross 0.24 eV up, which is the classical barrier to capture without light. Any error in HSE06's gap passes into these energies. This capture is at the level (−1/−2), 1.30 eV above the valence-band top and 0.39 eV below the conduction-band bottom. That isn't among the levels above, since the state at a charge of −1 misses being stable by 0.29 eV where it comes nearest. In that state, with one unpaired electron and 47% of the atoms' spin on one Ge, it has 2 Ge at 1.85 Å, where S had 3 Ge at 2.43 Å, and lies 0.6 Å off the site. Stiff modes rule the phonons' mean energy, so the Huang–Rhys factor is a lower bound. In our tests in GaN, this method's emission peaks were 0.15 to 0.9 eV too low.", "That near the conduction-band bottom, and at so high a charge, (0/−2) may not lie in the gap at all, given the error of the correction for the cell's size.", "With the Fermi level at the valence-band top, the formation energy is 2.55 eV at a charge of +2 and 3.18 eV at +1. By these runs those charges are never stable, and in a larger cell the defect may not keep them.", "The level (0/−2) lies inside r²SCAN's own conduction band, and would leave the gap if it moved with that edge to HSE06's. An electron that might trap itself beside it wasn't sought. Only the nearest neighbours are listed, so longer bonds may be left out."]}, "run_times": {"this_property": ["Our DFT code, r²SCAN single point, 2 runs (8 atoms): 4 s (60 k-points) and 7 s (240 k-points) on 4 vCPUs (AMD EPYC).", "Our DFT code, r²SCAN single point with band energies, 3 runs (8 atoms): from 4 s (60 k-points, bands at 14 k-points) to 10 s (60 k-points, bands at 100 k-points) on 4 vCPUs (AMD EPYC), summing to 21 s.", "Our DFT code, HSE06 single point with band energies (8 atoms, 96 k-points, bands at 3 k-points): 56 s on 16 vCPUs (AMD EPYC).", "Our DFT code, r²SCAN DFPT Γ-point phonons, permittivity and Born charges with their ground state (8 atoms, 120 k-points, 576-point k-mesh for the density and further k-points of its own for the field's response): 55 s on 16 vCPUs (AMD EPYC).", "pydefect, finite-size charge corrections, 20 runs: 2 to 3 s each on 4 vCPUs (AMD EPYC), summing to 44 s.", "Its runs, timed or not, include those on the perfect crystal, and any on an element, but not those behind its hull of competing phases."]}}